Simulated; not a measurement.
{"material": "amorphous SiO₂/largely crystalline HfO₂ with an oxide layer of 50% Al and 50% Ti, at 3.6×10¹⁴ cations/cm²", "family": "thinner and thicker dipole layers between amorphous silica and largely crystalline hafnia", "design": {"dopant": "Al", "codopant": "Ti", "share": 50, "cations": 4}, "added_cations_1e14_per_cm2": {"Al": 1.81, "Ti": 1.81}, "method": "Learned potentials made this structure. NEP89 quenched the two films, and PET-MAD relaxed them, and then, with every mass set to 25 u, melted the middle of the stack at 5000 K, held it at 3200 K for 4.5 ps, cooled it to 1400 K in 9 ps and then to 100 K, and relaxed it. r²SCAN at 500 eV (PAW, Γ point, dipole correction) then relaxed it for up to 12 steps, towards 0.12 eV/Å. Atoms tagged 0 stayed where the potentials put them, and those tagged 2 moved as one body. The undoped stacks' and crystalline oxides' values were calculated beforehand in the DFT code, with the same PAW files. A threshold shift is the vacuum step of a blank, which is the same stack with a layer of HfO₂, less this stack's. The blank's layer has as many cations as this one. What HSE06 adds to the blank is taken from a blank with eight. No cell was tested for whether bonds still join the silica to the hafnia.", "check_against_measurements": "At this dose the method failed its check. With La, Al and Y, mean shifts from the blank were 0.165 V off, where predicting no shift gives 0.166, though the three came out in the measured order. From the stack with no layer, which wasn't the check's zero, they were 0.05 V off. The measured values were interpolated or scaled from other doses, and the other elements and quantities are unchecked at this one. Measured with Al alone, in other stacks: +40 mV for each 10¹⁴/cm² (Suarez-Segovia et al., IEEE Electron Device Letters), and +0.12 V for 0.56 nm of its oxide (Zheng et al., IEEE Transactions on Electron Devices, 2022). Measured with Ti alone, in other stacks: about +0.25 V for 1 nm of its oxide (Maeng et al., Applied Physics Letters 96, 082905, 2010).", "limits": "There is no silicon channel, gate metal or fixed charge, and the layer was put at the interface by hand. The potentials have no explicit long-range electrostatics. PET-MAD's energies favour large dipoles more than r²SCAN's do, so it probably exaggerates differences between layers. The slab's free faces can set its gap. The melt's height is fixed by an assumed volume for each oxide, which the added thickness mostly repeats.", "note": "This is one small glass. Its step scatters from glass to glass by 0.6 to 1.2 V, depending on the layer, so only the mean of many is a prediction. A state's shares are as the DFT code divides it among the atoms, and another division would give other shares.", "zero_of_the_shifts": "The blank only adds HfO₂ to HfO₂, which should shift nothing, yet its vacuum step lies 0.21 ± 0.05 V from that of the stack with no layer, for an unknown cause. So the zero of these shifts is unsure by about that much, and those from the blank were mostly more negative than the measured ones.", "threshold_shift_of_all_cells_V": {"mean": 0.027, "standard_error": 0.071, "cells": 127, "mean_from_the_stack_with_no_layer": 0.244}, "r2SCAN": {"vacuum_step_hafnia_less_silica_eV": -1.652, "slab_gap_eV": 3.48, "highest_filled_state_shares": {"Si": 0.0, "O": 0.94, "Hf": 0.05, "Ti": 0.0, "Al": 0.0}, "lowest_empty_state_shares": {"Si": 0.01, "O": 0.21, "Hf": 0.04, "Ti": 0.74, "Al": 0.0}, "threshold_shift_V": -0.172, "largest_force_left_eV_per_angstrom": 0.061, "dopants": {"Al": {"effective_coordination_number": 4.45, "oxygen_bond_angstrom": 1.812, "share_of_its_oxygens_on_Si": 0.11, "share_of_its_oxygens_on_Hf": 0.89}, "Ti": {"effective_coordination_number": 3.88, "oxygen_bond_angstrom": 1.845, "share_of_its_oxygens_on_Si": 0.75, "share_of_its_oxygens_on_Hf": 0.25}}, "Si_O_Si_bridges": 41, "oxygens_on_one_Si": 14, "O_O_bonds": 0}, "structure_from_the_learned_potentials": {"cell_angstrom": [10.5, 10.5, 28.0], "elements": "Si O Si O O O O O O Si O O Si O O O Si O O O Si O O O Si O O O O O Si O Si Si Si Si Si Si O O O O O Si Si O O O Si O O Si O Si Si O O Si O Si O O O O Si O O O O O Si O O Hf O O O O O O O O Hf Hf O Hf O O Hf O O O O O O O O O Hf Hf Hf Hf Hf Hf Hf O Hf O O O O O Hf Hf Hf Hf O O O Hf O O O Hf O O O Hf O O O O O Hf Hf O O O O Hf O Hf O O Ti O O O O O O Al O Ti Al", "tags": "00101001100001000111111100000101000011100011011011010110011001000110111021122122111211212121211222121211122111121121221122221122221212211212122111111111111", "positions_angstrom": [[4.132, 8.754, 6.179], [2.688, 8.373, 5.477], [7.258, 8.652, 12.717], [7.721, 10.191, 6.54], [8.615, 7.829, 12.42], [3.812, 10.216, 6.787], [1.936, 1.716, 6.297], [5.898, 1.479, 10.409], [3.209, 8.736, 12.727], [5.612, 3.394, 6.891], [0.353, 2.418, 8.387], [10.269, 0.332, 6.893], [8.254, 7.881, 8.714], [9.709, 0.495, 11.462], [8.756, 3.938, 8.149], [3.432, 5.638, 8.597], [9.342, 2.672, 8.981], [1.564, 1.343, 11.02], [3.672, 2.686, 10.518], [9.272, 2.923, 10.55], [2.99, 9.021, 11.169], [5.431, 4.033, 11.204], [9.796, 2.601, 13.164], [1.338, 6.374, 10.15], [0.407, 1.832, 6.849], [3.043, 1.366, 8.567], [9.001, 9.326, 8.697], [4.945, 4.82, 6.468], [0.233, 7.231, 5.798], [3.449, 7.866, 10.127], [9.237, 6.753, 6.237], [1.35, 9.28, 10.968], [8.638, 3.799, 6.522], [2.546, 6.866, 9.222], [3.883, 5.871, 7.042], [1.753, 7.31, 6.324], [0.969, 5.855, 11.642], [9.136, 1.975, 11.862], [3.695, 10.42, 10.679], [9.83, 2.774, 6.022], [2.514, 5.866, 6.147], [5.71, 3.415, 8.495], [0.925, 10.308, 13.317], [2.463, 3.613, 15.199], [7.04, 8.724, 6.321], [6.511, 5.504, 14.58], [2.098, 5.15, 15.485], [8.46, 1.379, 8.503], [5.29, 2.963, 10.041], [6.888, 9.76, 11.594], [4.424, 7.41, 7.067], [8.499, 6.463, 11.511], [5.634, 8.903, 5.517], [6.068, 6.023, 13.107], [0.747, 0.097, 11.734], [9.16, 6.843, 7.86], [8.917, 5.226, 5.809], [2.937, 1.268, 10.171], [8.023, 7.121, 10.099], [3.354, 1.25, 6.998], [6.888, 8.104, 7.843], [9.857, 5.606, 11.515], [7.098, 3.296, 6.226], [4.581, 2.198, 6.487], [8.854, 0.055, 7.653], [7.53, 1.892, 15.131], [7.602, 1.751, 12.25], [1.863, 7.658, 7.944], [7.29, 5.579, 12.113], [4.522, 5.6, 12.871], [6.388, 0.8, 11.812], [8.114, 7.74, 5.574], [9.258, 1.705, 22.469], [9.53, 3.032, 15.067], [3.251, 5.243, 18.821], [6.449, 1.703, 22.519], [9.259, 5.208, 22.466], [8.148, 7.094, 16.559], [1.519, 3.454, 20.707], [4.014, 8.704, 22.47], [0.542, 10.356, 17.88], [2.786, 10.448, 16.877], [9.116, 10.484, 18.216], [0.053, 10.452, 22.095], [5.658, 3.84, 17.236], [9.495, 3.597, 18.321], [4.009, 1.71, 22.465], [10.287, 5.348, 17.614], [7.887, 1.705, 20.996], [8.131, 3.769, 16.694], [4.05, 6.953, 20.51], [0.854, 3.072, 18.381], [9.265, 8.706, 22.469], [5.359, 1.739, 18.571], [9.789, 1.884, 16.849], [4.006, 5.208, 22.47], [6.448, 5.203, 22.52], [4.044, 3.461, 20.51], [6.836, 5.479, 16.477], [5.303, 6.954, 22.096], [9.17, 6.952, 18.409], [2.638, 5.206, 20.994], [1.42, 1.638, 17.177], [0.498, 6.282, 15.912], [4.184, 7.178, 18.469], [6.769, 3.455, 20.706], [0.056, 6.954, 22.091], [3.377, 3.322, 13.883], [10.141, 7.963, 14.876], [8.097, 1.759, 18.754], [8.345, 9.978, 16.492], [9.295, 3.453, 20.512], [1.566, 8.497, 13.888], [3.981, 3.401, 18.366], [7.886, 5.205, 20.995], [4.277, 0.028, 18.252], [9.298, 10.453, 20.512], [1.2, 5.205, 22.517], [7.541, 9.313, 14.216], [6.77, 2.18, 17.165], [1.199, 1.703, 22.523], [6.456, 8.706, 22.521], [6.773, 10.454, 20.703], [5.299, 3.455, 22.093], [5.26, 8.848, 18.478], [5.575, 0.71, 13.25], [6.774, 6.956, 20.709], [5.306, 10.453, 22.094], [1.522, 10.455, 20.707], [4.049, 10.451, 20.512], [8.324, 8.744, 18.91], [9.299, 6.956, 20.509], [2.682, 8.557, 18.722], [2.642, 8.706, 20.996], [2.635, 1.705, 20.996], [2.862, 1.654, 18.86], [8.046, 5.248, 18.868], [1.525, 6.956, 20.701], [1.173, 6.857, 12.884], [0.049, 3.453, 22.096], [1.106, 2.651, 15.279], [7.891, 8.705, 20.997], [1.206, 8.703, 22.518], [0.261, 7.782, 17.548], [6.564, 0.437, 14.793], [3.126, 2.938, 16.567], [2.005, 4.612, 11.855], [2.055, 8.029, 15.784], [5.27, 6.446, 17.058], [5.642, 0.554, 16.341], [9.849, 4.942, 14.974], [1.638, 8.987, 17.306], [6.032, 7.649, 12.977], [3.718, 4.118, 12.241], [8.629, 8.533, 15.532]]}, "structure_after_r2SCAN": {"cell_angstrom": [10.5, 10.5, 28.0], "elements": "Si O Si O O O O O O Si O O Si O O O Si O O O Si O O O Si O O O O O Si O Si Si Si Si Si Si O O O O O Si Si O O O Si O O Si O Si Si O O Si O Si O O O O Si O O O O O Si O O Hf O O O O O O O O Hf Hf O Hf O O Hf O O O O O O O O O Hf Hf Hf Hf Hf Hf Hf O Hf O O O O O Hf Hf Hf Hf O O O Hf O O O Hf O O O Hf O O O O O Hf Hf O O O O Hf O Hf O O Ti O O O O O O Al O Ti Al", "tags": "00101001100001000111111100000101000011100011011011010110011001000110111021122122111211212121211222121211122111121121221122221122221212211212122111111111111", "positions_angstrom": [[4.132, 8.754, 6.179], [2.688, 8.373, 5.477], [7.48, 8.902, 12.74], [7.721, 10.191, 6.54], [8.794, 8.04, 12.374], [3.812, 10.216, 6.787], [1.936, 1.716, 6.297], [6.112, 1.728, 10.572], [3.584, 8.85, 12.595], [5.612, 3.394, 6.891], [0.353, 2.418, 8.387], [10.269, 0.332, 6.893], [8.254, 7.881, 8.714], [9.927, 0.612, 11.613], [8.756, 3.938, 8.149], [3.432, 5.638, 8.597], [9.342, 2.672, 8.981], [1.721, 1.494, 10.996], [3.822, 2.785, 10.492], [9.313, 2.956, 10.545], [3.191, 9.115, 11.071], [5.526, 4.317, 11.092], [10.066, 2.865, 13.12], [1.36, 6.484, 10.207], [0.407, 1.832, 6.849], [3.043, 1.366, 8.567], [9.001, 9.326, 8.697], [4.945, 4.82, 6.468], [0.233, 7.231, 5.798], [3.504, 7.914, 10.034], [9.237, 6.753, 6.237], [1.542, 9.408, 11.068], [8.638, 3.799, 6.522], [2.546, 6.866, 9.222], [3.883, 5.871, 7.042], [1.753, 7.31, 6.324], [1.108, 6.047, 11.753], [9.347, 2.108, 11.924], [3.868, 10.527, 10.595], [9.83, 2.774, 6.022], [2.514, 5.866, 6.147], [5.71, 3.415, 8.495], [1.35, 10.611, 13.352], [2.824, 4.029, 15.078], [7.04, 8.724, 6.321], [6.723, 5.761, 14.656], [2.479, 5.575, 15.326], [8.46, 1.379, 8.503], [5.399, 3.111, 10.067], [7.021, 9.962, 11.608], [4.424, 7.41, 7.067], [8.64, 6.622, 11.563], [5.634, 8.903, 5.517], [6.258, 6.296, 13.209], [0.991, 0.276, 11.791], [9.16, 6.843, 7.86], [8.917, 5.226, 5.809], [3.082, 1.38, 10.155], [8.104, 7.156, 10.125], [3.354, 1.25, 6.998], [6.888, 8.104, 7.843], [9.996, 5.769, 11.686], [7.098, 3.296, 6.226], [4.581, 2.198, 6.487], [8.854, 0.055, 7.653], [7.857, 2.381, 15.11], [7.852, 1.847, 12.435], [1.863, 7.658, 7.944], [7.43, 5.777, 12.207], [4.721, 5.91, 12.882], [6.578, 0.995, 11.937], [8.114, 7.74, 5.574], [9.656, 2.317, 22.324], [9.862, 3.45, 14.989], [3.6, 5.84, 18.683], [6.847, 2.314, 22.374], [9.657, 5.819, 22.322], [8.562, 7.612, 16.426], [1.917, 4.066, 20.562], [4.412, 9.315, 22.325], [0.913, 10.856, 17.76], [3.151, 10.975, 16.727], [9.495, 11.068, 18.041], [0.451, 11.064, 21.951], [6.013, 4.434, 17.222], [9.887, 4.146, 18.209], [4.407, 2.322, 22.32], [10.665, 5.888, 17.509], [8.284, 2.316, 20.851], [8.508, 4.26, 16.614], [4.448, 7.565, 20.365], [1.248, 3.648, 18.205], [9.663, 9.317, 22.324], [5.68, 2.319, 18.485], [10.167, 2.361, 16.784], [4.404, 5.819, 22.326], [6.846, 5.815, 22.375], [4.442, 4.072, 20.365], [7.242, 6.002, 16.496], [5.701, 7.566, 21.951], [9.573, 7.55, 18.272], [3.036, 5.817, 20.849], [1.802, 2.132, 17.066], [0.862, 6.693, 15.773], [4.523, 7.766, 18.319], [7.167, 4.066, 20.561], [0.454, 7.566, 21.946], [3.739, 3.6, 13.809], [10.563, 8.404, 14.787], [8.443, 2.324, 18.628], [8.762, 10.502, 16.292], [9.693, 4.065, 20.367], [2.004, 8.788, 13.82], [4.304, 3.982, 18.242], [8.284, 5.816, 20.85], [4.643, 0.579, 18.126], [9.696, 11.064, 20.367], [1.598, 5.816, 22.372], [7.896, 9.662, 14.144], [7.081, 2.75, 17.096], [1.597, 2.315, 22.378], [6.853, 9.317, 22.376], [7.17, 11.065, 20.559], [5.697, 4.066, 21.949], [5.624, 9.414, 18.403], [5.82, 0.923, 13.397], [7.172, 7.567, 20.564], [5.704, 11.064, 21.949], [1.92, 11.066, 20.562], [4.447, 11.063, 20.368], [8.714, 9.336, 18.754], [9.697, 7.567, 20.364], [3.06, 9.193, 18.612], [3.04, 9.317, 20.851], [3.033, 2.316, 20.852], [3.21, 2.207, 18.73], [8.406, 5.854, 18.705], [1.923, 7.568, 20.557], [1.421, 7.095, 12.934], [0.447, 4.065, 21.951], [1.455, 3.099, 15.174], [8.289, 9.316, 20.852], [1.604, 9.314, 22.374], [0.669, 8.307, 17.416], [7.008, 0.826, 14.835], [3.516, 3.416, 16.447], [2.172, 4.82, 11.92], [2.524, 8.456, 15.722], [5.721, 7.058, 17.004], [6.059, 1.004, 16.36], [10.21, 5.35, 14.867], [2.023, 9.512, 17.162], [6.28, 7.92, 13.141], [3.94, 4.445, 12.199], [9.055, 9.011, 15.397]]}, "run_times": ["melt and quench of 2 cells with the learned potential PET-MAD, 64 runs (155 atoms): 1,878 to 4,129 s each on 4 vCPUs (AMD EPYC, Intel Xeon).", "r²SCAN relaxation, 128 runs (155 atoms): 105 to 705 s each on 16 vCPUs (AMD EPYC, Intel Xeon).", "HSE06 single point, 4 runs (155 atoms): 358 to 824 s each on 16 vCPUs (AMD EPYC, Intel Xeon)."]}